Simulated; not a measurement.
{"material": "amorphous As₁₅Te₃₃S₂₆Se₂₆", "nominal_atomic_percent": {"As": 15.0, "S": 26.0, "Se": 26.0, "Te": 33.0}, "how_its_cells_were_made": "A learned potential (a NEP) cooled 6 melts of about 100 atoms (starting temperature 1200 K) at 0.7 K/ps, under 0.3 GPa, and another, PET-MAD, annealed them. VASP, in r²SCAN+rVV10 without spin, then relaxed each glass's atoms and volume at 0 K. The melts were cooled under a load, which was chosen to bring six trial glasses near their measured densities. So fast a quench leaves more disorder than a real glass has, and the composition may really crystallise or unmix.", "cell": "Number 3 of 6. One cell's values scatter about the glass's.", "atoms_in_the_cell": {"As": 14, "S": 26, "Se": 26, "Te": 33}, "structure": {"method": "A learned potential's quench, last relaxed in r²SCAN+rVV10 by our DFT code.", "cubic_cell_side_angstrom": 14.541, "positions_angstrom": {"As": [[10.33, 6.04, 10.36], [9.37, 1.03, 4.68], [4.33, 0.5, 2.3], [1.54, 4.8, 6.03], [8.06, 5.64, 13.36], [7.25, 4.93, 5.81], [0.74, 6.56, 3.24], [0.89, 13.62, 5.45], [4.28, 3.58, 3.94], [8.02, 8.74, 2.55], [6.26, 8.75, 14.27], [7.85, 0.9, 11.03], [6.07, 2.8, 13.23], [4.16, 11.92, 1.44]], "S": [[10.04, 7.97, 3.26], [8.44, 8.58, 0.31], [10.18, 6.17, 2.27], [12.78, 2.2, 0.83], [14.16, 12.16, 4.38], [0.43, 6.72, 5.56], [6.34, 10.56, 12.91], [2.73, 13.26, 2.54], [14.23, 13.64, 14.15], [9.33, 3.33, 9.02], [0.12, 11.93, 0.57], [11.39, 9.52, 14.0], [10.36, 10.69, 12.67], [5.73, 13.56, 1.33], [6.9, 6.2, 4.15], [2.97, 12.48, 5.65], [3.36, 12.3, 13.87], [14.12, 3.54, 14.53], [11.31, 14.49, 4.53], [2.22, 6.75, 0.66], [9.94, 6.59, 12.51], [8.3, 0.22, 2.86], [5.72, 1.06, 11.77], [7.89, 2.1, 14.36], [6.14, 2.84, 5.0], [10.9, 2.68, 12.3]], "Se": [[11.89, 7.84, 10.33], [8.51, 11.05, 3.2], [6.25, 7.03, 12.54], [12.04, 6.26, 1.11], [10.99, 13.18, 0.89], [5.08, 4.74, 1.89], [8.67, 13.69, 6.11], [0.96, 3.46, 4.18], [0.71, 12.27, 10.86], [3.23, 11.7, 7.7], [7.68, 13.08, 10.71], [7.44, 4.09, 11.62], [13.87, 0.95, 2.31], [1.87, 2.53, 9.23], [13.48, 5.07, 2.65], [12.96, 1.39, 9.41], [8.3, 6.84, 9.18], [14.43, 2.79, 12.47], [0.45, 13.1, 7.8], [14.37, 2.88, 8.13], [7.76, 1.69, 8.7], [3.77, 5.53, 5.25], [2.12, 8.83, 9.88], [9.65, 4.74, 5.42], [3.53, 1.47, 0.23], [12.56, 3.8, 11.39]], "Te": [[13.14, 7.22, 8.13], [9.86, 9.04, 6.72], [10.79, 3.21, 7.14], [12.77, 11.76, 11.46], [2.86, 3.98, 0.76], [13.84, 9.83, 7.79], [3.77, 2.26, 7.44], [1.55, 10.22, 3.78], [5.34, 9.84, 4.89], [8.48, 10.8, 8.3], [7.08, 2.21, 2.18], [13.77, 10.04, 13.68], [3.75, 6.15, 9.23], [13.98, 8.79, 2.69], [12.58, 13.95, 7.81], [5.29, 8.31, 7.2], [5.38, 3.94, 9.07], [9.13, 12.35, 14.06], [4.6, 9.79, 11.22], [3.02, 4.97, 11.7], [7.82, 8.97, 10.43], [6.19, 13.49, 5.76], [3.76, 8.45, 3.1], [11.86, 10.77, 5.89], [1.32, 14.19, 12.39], [1.46, 6.87, 12.96], [11.37, 0.3, 11.96], [13.07, 1.75, 4.6], [2.6, 10.14, 13.17], [10.19, 13.08, 9.85], [10.96, 11.36, 2.83], [2.52, 9.16, 7.39], [5.14, 14.4, 8.14]]}}, "density": {"method": "The volume that VASP's r²SCAN+rVV10 gave after the learned potential's quench.", "known_error": "It was about 4% under the measured density in 32 chalcogenide glasses and films.", "g_per_cm3": 4.4}, "thermal_conductivity": {"method": "Calculated by the harmonic theory of Allen and Feldman, in r²SCAN+rVV10 without spin, by our plane-wave PAW DFT code. That relaxed the cell's atoms again at its volume, to 0.003 eV/Å, and found its force constants by perturbation theory, at 300 eV and Γ. They were interpolated to 4×4×4 wavevectors. The long-ranged forces of the Born charges are left out in this cell, where the filled and empty levels at that k-point, which may be a defect's, lie within 0.5 eV, and the levels there are smeared by 0.05 eV. A mode's diffusivity sums its couplings to the others by the heat flux, and we gave that sum's delta function a Gaussian's standard deviation of 0.36 meV, which is four spacings of the lower half of the modes. The modes have Bose–Einstein statistics, and the structure is frozen at every temperature. Anharmonicity, the long free paths of sound waves, any electrons' heat and a film's interfaces are left out.", "known_error": "It usually reads low, and it failed its check on changes. For about 35 chalcogenide glasses and films at room temperature, it gave a median of about 0.75 of the measured value, and 0.6 to 1.15 for eight in ten. Most bulk selenides read about 0.7, as did Ge₂Sb₂Te₅, the best-measured film, while one laboratory's films and two Te-rich glasses mostly read high. It followed the changes among bulk Ge–Ga–Se glasses, but among like tellurides it did worse than assuming none. Other temperatures are unchecked, and many such glasses soften or crystallise below 600 K.", "cautions": ["Some of these results are doubtful; see the notes after them."], "at_300_k_w_per_m_k": 0.137, "along_x_y_and_z_at_300_k_w_per_m_k": [0.132, 0.139, 0.139], "by_temperature_w_per_m_k": {"100 K": 0.128, "150 K": 0.133, "200 K": 0.135, "250 K": 0.136, "300 K": 0.137, "400 K": 0.137, "500 K": 0.137, "600 K": 0.138}, "notes_on_the_results": {"cautions": ["In this cell, some interpolated modes away from Γ are imaginary, and are left out."]}}, "run_times": ["r²SCAN+rVV10 relaxation, perturbation theory and Allen–Feldman sums in our DFT code (99 atoms): 891 s on 16 vCPUs (AMD EPYC)."]}